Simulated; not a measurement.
{"formula": "CuGaS2", "space_group": "I-42d", "property": "the elastic constants, and the bulk, shear and Young's moduli", "method": {"name": "small strains, starting from the crystal as relaxed in revPBE", "program": "our DFT code", "run_in": "revPBE", "as_run": ["Our DFT code strained the relaxed crystal, in revPBE."], "in_general": "The cell is strained slightly along each independent direction, its atoms are relaxed, and the elastic constants are read from the stresses, in the ground state's own method and magnetic order. The moduli are Hill's means for a dense polycrystal at 0 K. They say how a perfect crystal gives at first, and nothing of when it yields or breaks. Our DFT code, VASP or ABINIT gives the forces and stresses, and our own scripts fit the constants to them. Outside our DFT code they also relax the atoms, and they correct VASP's stress for its cutoff."}, "notes": ["Our DFT code strained the relaxed crystal, in revPBE."], "values": {"bulk_modulus_in_GPa": 69, "shear_modulus_in_GPa": 35, "Young's_modulus_in_GPa": 90}, "structure": {"cell": {"a": 5.417, "c": 10.72}, "sites": [["Cu", "4a", 0, 0, 0], ["Ga", "4b", 0, 0, 0.5], ["S", "8d", 0.2494, 0.25, 0.125]], "relaxed_in": "revPBE", "starting_structure": "a measured one from the Crystallography Open Database"}, "notes_on_the_results": {"notes": ["Elastic constants in GPa (atoms relaxed under strains of about 1%, x along a and y in the plane of a and b): C₁₁ = 97.4, C₁₂ = 53.5, C₁₃ = 54.5, C₃₃ = 99.0, C₄₄ = 47.8, C₆₆ = 48.1.", "A polycrystal, by Hill's mean: bulk modulus 68.8 GPa, shear modulus 35.0 GPa, Young's modulus 89.7 GPa, Poisson's ratio 0.28."]}, "run_times": {"this_calculation": ["Our DFT code, revPBE relaxation in a fixed cell for the elastic constants, 4 runs (8 atoms, 392 k-points): from 12 s (4 steps) to 25 s (5 steps) on 16 vCPUs, summing to 74 s."]}}